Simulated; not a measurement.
{"formula": "K2TaPN4", "space_group": "I-4", "property": "orbital make-up of the electronic states", "method": {"name": "r²SCAN, with Löwdin's projections of the states", "program": "our DFT code", "known_error": "In our tests on 61 crystals, our DFT code and VASP agreed within 0.05 eV on a centre and 1 point on a share nine times in ten, but another choice of orbitals often changes a share by 10 to 60% of itself, and typically moves a centre by 0.1 eV, or by 0.3 for an early metal's d and 0.7 for a metal's p."}, "notes": ["Our DFT code projects the states on free atoms' orbitals, made orthogonal by Löwdin's method, and our own script averages over energy, so counts and shares are approximate.", "A shell's centre is the mean energy of the middle 80% of its filled states, over all its element's atoms, and its marks are the means around their 10% and 90% points. Its count includes its share of the bonds, so a formally empty shell has one too.", "What a shell has below the lowest energy that is counted, as in the 2s bands of N, O and F, is left out, so its count can be short.", "Energies are from the valence-band top, and states are counted down to −12 eV, or −17 for K 3p. A shell may have gaps between its marks, so its centre is a mean and needn't be a level. Weight in a distant band can pull a mark far out, and the centre too.", "The shares of the highest filled and the lowest empty state are means over any states that are degenerate with them. Those within 0.3 eV can differ, since a flatter band nearby can outweigh that state.", "The rest of the states lies in shells that aren't named, such as most elements' outer s, or in no orbital, as between the atoms. Most metals' empty p shells aren't projected on, so their neighbours' counts and shares take in part of that weight.", "These states are calculated without spin–orbit coupling, which would split Ta 5d.", "The remaining notes are on the crystal's structure and ground state.", "The gap in r²SCAN is typically 20 to 30% too narrow, by our tests."], "structure": {"cell": {"a": 5.626, "c": 8.03}, "sites": [["K", "2a", 0, 0, 0], ["K", "2c", 0, 0.5, 0.25], ["Ta", "2b", 0, 0, 0.5], ["P", "2d", 0, 0.5, 0.75], ["N", "8g", 0.0723, 0.2722, 0.6341]], "relaxed_in": "r²SCAN", "starting_structure": "a calculated one from the Open Quantum Materials Database"}, "values": {"filled_shells": {"K 3p": {"electrons_per_atom": 6.0, "centre_eV": -13.96, "lower_mark_eV": -14.4, "upper_mark_eV": -13.7}, "Ta 5d": {"electrons_per_atom": 3.0, "centre_eV": -3.89, "lower_mark_eV": -6.6, "upper_mark_eV": -1.6}, "P 3p": {"electrons_per_atom": 1.1, "centre_eV": -5.64, "lower_mark_eV": -6.0, "upper_mark_eV": -3.8}, "N 2p": {"electrons_per_atom": 4.4, "centre_eV": -2.97, "lower_mark_eV": -6.2, "upper_mark_eV": -0.6}}, "shares_within_0.3_eV_of_the_valence_band_top_percent": {"N 2p": 95, "Ta 5d": 1, "the rest": 4}, "shares_within_0.3_eV_of_the_conduction_band_bottom_percent": {"Ta 5d": 53, "P 3p": 10, "N 2p": 9, "the rest": 29}, "shares_of_the_highest_filled_state_percent": {"N 2p": 98, "the rest": 2}, "shares_of_the_lowest_empty_state_percent": {"Ta 5d": 47, "P 3p": 9, "N 2p": 7, "the rest": 37}}, "ground_state": {"method": "r²SCAN", "program": "our DFT code", "energy_above_hull_meV_per_atom": 0, "magnetic_order": "none"}, "notes_on_the_results": {"notes": ["The highest energy at which K 3p holds most of the states is −13.63 eV, and the next band begins 5.05 eV above that."]}, "run_times": {"this_property": ["Our DFT code, r²SCAN single point with density of states (8 atoms, 6×6×6 k-mesh, 14×14×14 k-mesh for the density of states): 19 s on 16 vCPUs (AMD EPYC)."]}}